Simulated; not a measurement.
{"formula": "Ca3In3Ga", "space_group": "C2/m", "property": "Bader charges", "method": {"name": "r²SCAN, with Bader's analysis of the density", "program": "our DFT code", "known_error": "In our tests on over 100 crystals, our DFT code's and VASP's mean charges of an element differed by 0.01 e in the median, and by about 0.3 e at most, in perchlorates, where our DFT code's match a calculation with all the electrons."}, "notes": ["Sites are numbered by element in the order of the structure's list, and are given only where an element's atoms differ by 0.05 e or more.", "A Bader charge is not an oxidation state: in a salt it's usually smaller, and in an alloy it also counts how the atoms share the space.", "Our own script averages the atoms' charges, and gives any maximum of the density on a bond between two like atoms of a non-metal or metalloid to those atoms.", "Electrons between the atoms, as in an electride, count as an atom's unless the density has a maximum there."], "values": {"mean_charges_e": {"Ca": 1.35, "In": -1.07, "Ga": -0.86}, "charges_of_unlike_sites_e": {"In1": -0.53, "In2": -1.36, "In3": -1.31}, "mean_basin_volumes_Å3": {"Ca": 16.3, "In": 39.7, "Ga": 28.2}}, "structure": {"cell": {"a": 11.563, "b": 4.45, "c": 16.067, "beta": 108.43}, "sites": [["Ca", "4i", 0.0222, 0, 0.3824], ["Ca", "4i", 0.1082, 0, 0.9221], ["Ca", "4i", 0.2412, 0, 0.2352], ["In", "4i", 0.3512, 0, 0.4648], ["In", "4i", 0.388, 0, 0.9222], ["In", "4i", 0.4753, 0, 0.7668], ["Ga", "4i", 0.2714, 0, 0.6181]], "relaxed_in": "r²SCAN", "starting_structure": "a calculated one from the Alexandria database"}, "ground_state": {"method": "r²SCAN", "program": "our DFT code", "energy_above_hull_meV_per_atom": 43, "magnetic_order": "none"}, "run_times": {"this_property": ["Our DFT code, r²SCAN single point with Bader charges (14 atoms, 225 k-points): 22 s on 16 vCPUs (AMD EPYC)."]}}